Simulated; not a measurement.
{"formula": "LaHPo", "space_group": "P-6m2", "property": "point defect", "of": {"defect": "interstitial H"}, "method": {"name": "r²SCAN supercell at one k-point, searched from several starting structures in PBEsol, corrected for its size, and set against HSE06's band edges", "program": "VASP 6.6.1, with our DFT code for the band edges and the permittivity, and pydefect 0.10.1 for the correction", "known_error": "Hydrogen's levels were 0.07 eV from measured ones on average in eight semiconductors; formation energies were 0.5 eV off for Schottky and Frenkel pairs, nearly all in halides, and a like calculation of neutral oxygen vacancies was 0.8 eV off."}, "notes": ["Charges from +1 to −1 were calculated, in a supercell of 48 atoms whose images lie 11.4 Å apart. There, at one mean-value k-point, away from Γ, VASP relaxed twelve defect structures with PBEsol, and then, with r²SCAN, the best at each charge that the defect held. A relaxation stops, often at its first step in the second functional, once it is predicted to gain under 4 meV more in the first or 8 meV in the second, and that gain is counted. One that runs out of steps may have up to 50 meV left. The size correction (after Kumagai and Oba) uses a static permittivity of 14.4 to 16.9 by axis.", "H₂ is taken as no richer than at 1000 K and 1 bar, and all else is at 0 K.", "Only its likeliest places were calculated, so a lower one may have been missed. Only the nearest neighbours are listed, so longer bonds may be left out.", "The remaining notes are on the crystal's structure and ground state.", "Nearly all the compounds of Po from which the hull is built are copies of like elements' compounds, so a missing competing phase is likelier than usual.", "Without spin–orbit coupling, the gap in r²SCAN of a compound of Pb, Bi or Po can be far wider than the real one, as it is in PbTe and Bi₂Te₃.", "With spin–orbit coupling a gap in r²SCAN is usually too narrow, so it needn't be nearer the real one than the gap without."], "caution": "Some of these results are doubtful; see the notes after them.", "structure": {"cell": {"a": 4.294, "c": 4.568}, "sites": [["La", "1a", 0, 0, 0], ["H", "1c", "1/3", "2/3", 0], ["Po", "1f", "2/3", "1/3", 0.5]], "relaxed_in": "r²SCAN", "starting_structure": "a guess, made by putting other elements into another crystal's structure, with its cell estimated from like compounds, by learned potentials and a fit to DFT's volumes"}, "values": {"host_band_gap_eV": 2.23, "stable_charges": [1, -1], "transition_levels": [{"charges": "+1/-1", "above_valence_band_eV": 1.6, "below_conduction_band_eV": 0.63}], "formation_energy_with_fermi_level_at_valence_band_top_eV": {"+1": 0.07, "-1": 3.28}, "formation_energy_with_fermi_level_in_mid_gap_eV": 1.19, "growth_for_these_energies": {"favours_the_defect": "most", "chemical_potentials_from_elements_at_0_K_eV": {"H": -0.71}, "in_equilibrium_with": ["H₂ gas at 1000 K and 1 bar"]}, "opposite_growth": {"chemical_potentials_from_elements_at_0_K_eV": {"H": -0.91}, "in_equilibrium_with": ["solid LaPo (structure by analogy)"], "adds_to_formation_energy_eV": 0.2}}, "ground_state": {"method": "r²SCAN", "program": "our DFT code", "energy_above_hull_meV_per_atom": 0, "magnetic_order": "none"}, "notes_on_the_results": {"notes": ["Aligned by the mean electrostatic potential, HSE06's valence-band top lies 0.19 eV below r²SCAN's, and its conduction-band bottom 0.09 eV above r²SCAN's, whose gap is 1.95 eV with the supercell's settings. These values leave out spin–orbit coupling, which narrows the ground state's gap by 0.59 eV. Unless it is said below, a deep level stays put while those edges move, so its depth changes by that edge's shift.", "The level (+1/−1) takes more than one electron at once (negative U), and there the charge 0 lies 0.61 eV higher by a hydrogen-like estimate.", "At a charge of −1, it has 3 La at 2.31 Å, 3 H at 2.49 Å and 2 Po at 2.55 Å. At a charge of +1, it has 1 H at 0.83 Å.", "Much of the conduction-band bottom lies on La, whose 4f levels r²SCAN misplaces, so the defect's levels are less sure than usual."]}, "run_times": {"this_property": ["Our DFT code, r²SCAN single point (3 atoms, 135 k-points): 2 s on 4 vCPUs (Intel Xeon).", "Our DFT code, HSE06 single point with band energies (3 atoms, 135 k-points, bands at 4 k-points): 14 s on 16 vCPUs (AMD EPYC).", "Our DFT code, r²SCAN single point with band energies (3 atoms, 7×7×7 k-mesh, bands at 4 k-points): 3 s on 4 vCPUs (AMD EPYC).", "Our DFT code, r²SCAN DFPT Γ-point phonons, permittivity and Born charges with their ground state (3 atoms, 294 k-points, 384-point k-mesh for the field's response in a reduced basis, 1,440-point k-mesh for the sum of the electric susceptibility): 73 s on 4 vCPUs (AMD EPYC).", "pydefect, finite-size charge corrections, 12 runs: 2 to 3 s each on 4 vCPUs (AMD EPYC), summing to 29 s.", "Its runs, timed or not, include those on the perfect crystal, and any on an element, but not those behind its hull of competing phases."]}}